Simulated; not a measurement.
{"formula": "KBaAsO4", "space_group": "Pnma", "property": "band gap under pressure", "method": {"name": "r²SCAN, from cells of slightly less and more volume with the shape and atoms relaxed, at 0 K", "program": "dft", "known_error": "In our tests of r²SCAN on nine mostly stiff crystals without moments, the gap's dE/d ln V was on average 1.0 eV from the measured one and its dE/dP 7 meV per GPa, though a soft crystal's error per GPa can be many times that."}, "notes": ["The remaining notes are on the crystal's structure and ground state.", "The gap in r²SCAN is typically 20 to 30% too narrow, by our tests."], "caution": "Some of these results are doubtful; see the notes after them.", "values": {"gap_slope_with_pressure_meV_per_GPa": null, "gap_slope_with_log_volume_eV": null, "least_direct_gap_slope_with_log_volume_eV": -5.36, "hydrostatic_bulk_modulus_GPa": 52.9}, "structure": {"cell": {"a": 7.787, "b": 5.875, "c": 10.334}, "sites": [["K", "4c", 0.1635, 0.25, 0.0796], ["Ba", "4c", 0.4947, 0.25, 0.8021], ["As", "4c", 0.229, 0.25, 0.4184], ["O", "4c", 0.0116, 0.25, 0.4224], ["O", "4c", 0.3087, 0.25, 0.5716], ["O", "8d", 0.2022, 0.5131, 0.8413]], "relaxed_in": "r²SCAN", "starting_structure": "a calculated one from the Materials Project"}, "ground_state": {"method": "r²SCAN", "program": "dft", "energy_above_hull_meV_per_atom": 0, "band_gap_eV": 4.95, "magnetic_order": "none"}, "notes_on_the_results": {"notes": ["With 2% less and more volume (steps of 0.02 in ln V), and the shape and atoms relaxed, the pressure changes by +1.12 and −1.00 GPa, which is a bulk modulus of 52.9 GPa. Each 1% of volume changes a by 0.36%, b by 0.36% and c by 0.28%.", "The r²SCAN gap changes by +97 meV when squeezed and by −108 meV when stretched. Those make no single slope, as the top of the valence bands moves to another k-point when squeezed. The squeezed side alone gives a dE/d ln V of −4.85 eV and the stretched side −5.41, and neither counts as a result.", "The least direct gap changes by +106 meV when squeezed and by −108 meV when stretched, so its dE/d ln V is −5.36 eV and its dE/dP is 101.3 meV per GPa."]}, "run_times": {"this_property": ["r²SCAN relaxation in a fixed cell, 6 runs (28 atoms, 90 k-points): from 12 s (1 step) to 38 s (5 steps) on 16 vCPUs, summing to 2.6 min.", "r²SCAN single point with band energies, 3 runs (28 atoms, 24 k-points): from 15 s (bands at 53 k-points) to 17 s (bands at 52 k-points) on 16 vCPUs (AMD EPYC), summing to 47 s.", "Together these used 54 vCPU-minutes."]}}